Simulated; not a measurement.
{"formula": "Bi12GeO20", "space_group": "I23", "property": "relaxed structure and ground state", "method": {"name": "B3LYP", "program": "dft", "in_general": "The crystal is relaxed with density functional theory in a plane-wave PAW code, using B3LYP, a hybrid functional that was fitted to molecules, with a fifth of exact exchange, with spin. DFT starts from a learned potential's guess (PET-MAD or PET-OMat) where that lies near the starting structure, and from the starting structure too where the guess goes far. A few collinear magnetic orders are tried wherever a moment survives, and the relaxation keeps the starting symmetry unless such an order lowers it. All this is at 0 K, for perfectly ordered crystals, without zero-point energy, spin–orbit coupling, a Hubbard U or long-range dispersion forces. Here r²SCAN relaxes each crystal first and searches its magnetic orders. B3LYP then relaxes it again on a coarser k-mesh, and its energy is corrected to the usual mesh by the change that r²SCAN shows between the two. In HSE06, where we tested it, that leaves an error of about 2 meV per atom in an insulator, and up to 20 in a metal. Where both functionals give a crystal no moments and a gap of over 0.15 eV, and r²SCAN shows that the coarser mesh displaces its structure, that is corrected in the same way.", "caveats": ["Spin–orbit coupling, which is left out, may narrow this gap. In our tests on 266 insulators with bismuth, pooled over methods from PBE and r²SCAN to hybrids and G₀W₀, it took 0.45 eV off the gap in the median, and up to 1.7."]}, "structure": {"cell": {"a": 10.396}, "sites": [["Bi", "24f", 0.0185, 0.1783, 0.6827], ["Ge", "2a", 0, 0, 0], ["O", "8c", 0.0991, 0.0991, 0.0991], ["O", "8c", 0.3069, 0.3069, 0.3069], ["O", "24f", 0.0137, 0.3663, 0.2599]], "relaxed_in": "B3LYP", "starting_structure": "a measured one from the Crystallography Open Database", "before_relaxation": {"space_group": "I23", "cell": {"a": 10.145}, "sites": [["Bi", "24f", 0.0157, 0.1759, 0.6816], ["Ge", "2a", 0, 0, 0], ["O", "8c", 0.0977, 0.0977, 0.0977], ["O", "8c", 0.3019, 0.3019, 0.3019], ["O", "24f", 0.0145, 0.3655, 0.2477]]}}, "values": {"volume_Å3_per_atom": 17.03, "density_g_per_cm3": 8.57, "formation_energy_eV_per_atom": -1.251, "band_gap_eV": 4.15, "least_direct_gap_eV": 4.41, "magnetic_order": "none"}, "measured": ["Measured at an unlisted temperature: a = 10.145 Å (Abrahams et al., Journal of Chemical Physics 47, 4034, 1967; COD 1534137). The relaxed volume is 7.6% larger. In the measured cell, the relaxed fractional coordinates put every atom within 0.13 Å of its measured place."], "notes_on_the_results": {"notes": ["Relaxed Bi₁₂GeO₂₀: space group I23, 33 atoms in the primitive cell, 17.03 Å³ per atom, 8.57 g/cm³", "Neighbours: Bi has 5 O (3 at 2.07 to 2.23 and 2 at 2.66 to 2.71 Å) [1 more O at 3.25 Å]. Ge has 4 O at 1.78 Å [GeO₄ tetrahedron]. O1 has 1 Ge at 1.78 Å and 3 Bi at 2.71 Å. O2 has 3 Bi at 2.23 Å. O3 has 3 Bi (1 at 2.07, 1 at 2.22 and 1 at 2.66 Å, the nearest two 124° apart). The shortest Bi–Bi distance is 3.73 Å and Bi–Ge 3.79 Å.", "Formation energy: −1.251 eV per atom, from rhombohedral Bi (space group R-3m), Ge (space group Fd-3m) and O₂ molecules.", "Magnetism: no moments.", "r²SCAN had relaxed the crystal to 16.04 Å³ per atom.", "Band gap (B3LYP): 4.15 eV, indirect, from Γ to H. The least direct gap is 4.41 eV, at a point near k = (0.5, 0, 0). Spin–orbit coupling, which is left out, may narrow this gap. In our tests on 266 insulators with bismuth, pooled over methods from PBE and r²SCAN to hybrids and G₀W₀, it took 0.45 eV off the gap in the median, and up to 1.7. On this structure r²SCAN's gap is 3.02 eV, and its least direct gap is 3.29 eV. Here k is in the reciprocal axes of the conventional cell."]}, "run_times": {"this_calculation": ["r²SCAN single point, 3 runs (33 atoms): from 34 s (3×3×3 k-mesh) to 85 s (3×3×3 k-mesh, spin-polarised) on 4 vCPUs (Intel Xeon), summing to 2.9 min.", "r²SCAN relaxation, 2 runs (33 atoms): 31 s (5×5×5 k-mesh, 2 steps) and 46 s (3×3×3 k-mesh, 7 steps) on 16 vCPUs (Intel Xeon).", "B3LYP relaxation (33 atoms, 3×3×3 k-mesh, 7 steps): 19 min on 16 vCPUs (AMD EPYC).", "r²SCAN single point with band energies, 3 runs (33 atoms, 3×3×3 k-mesh): from 21 s (bands at 9 k-points) to 34 s (bands at 25 k-points) on 16 vCPUs, summing to 78 s.", "B3LYP single point with band energies (33 atoms, 2×2×2 k-mesh, bands at 1 k-point): 63 s on 16 vCPUs (AMD EPYC).", "Together these used 6.1 vCPU-hours."]}}